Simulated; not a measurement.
{"formula": "Cs2ZnPdF6", "space_group": "Fm-3m", "property": "refractive index and optical absorption", "method": {"name": "r²SCAN by independent particles, moved to HSE06's gap, without excitons, local fields, phonons or spin–orbit coupling", "program": "dft", "known_error": "We have no test on magnets, and in our tests on 54 other crystals with direct gaps over 1.2 eV, it missed the refractive index measured below the gap by 3% on average."}, "notes": ["In a magnet one shift for all transitions is crude, and those within an ion's own shell, which colour many such crystals, are missing. Its magnetic order, with its orbitals, has less symmetry than the given structure, and so adds to any difference between polarisations. Domains, or warmth, would average that part out.", "The onsets share the error of HSE06's gap. In our one test on a magnet of a 4d or 5d metal HSE06's gap was about 2 eV wider than the measured one, and in 44 magnetic insulators of 3d metals it missed by 0.7 eV on average.", "The remaining notes are on the crystal's structure and ground state.", "r²SCAN can choose the wrong magnetic order, or give one to a crystal that really has none."], "caution": "Some of these results are doubtful; see the notes after them.", "values": {"refractive_index_at_long_wavelengths": 1.68, "electronic_permittivity": 2.82, "refractive_index_at_589_nm": 1.71, "abbe_number": 26, "onset_of_direct_absorption_at_1_per_μm_eV": 3.7, "onset_above_band_gap_eV": 0.41, "onset_of_direct_absorption_at_10_per_μm_eV": 4.0, "direct_absorption_at_589_nm_per_μm": 0, "efficiency_of_an_ideal_solar_cell_0.5_μm_thick_by_direct_absorption_percent": 0.6}, "structure": {"cell": {"a": 8.594}, "sites": [["Cs", "8c", 0.25, 0.25, 0.25], ["Zn", "4a", 0, 0, 0], ["Pd", "4b", 0.5, 0.5, 0.5], ["F", "24e", 0.2406, 0, 0]], "relaxed_in": "r²SCAN", "starting_structure": "a calculated one from the Alexandria database"}, "ground_state": {"method": "r²SCAN", "program": "dft", "energy_above_hull_meV_per_atom": 28, "magnetic_order": "antiferromagnetic"}, "notes_on_the_results": {"notes": ["Every transition is moved up by 1.72 eV, which makes the least direct gap 3.46 eV, as in HSE06. The band gap in HSE06 is 3.29 eV, and without phonons nothing is absorbed between the two.", "The transition across r²SCAN's least direct gap is forbidden or nearly so: its Kane energy 2|p|²/m is under 0.01 eV. No transition at that point up to 3.0 eV higher has a mean Kane energy of 1 eV.", "The polarisations' onsets lie close together: their spread, from where one reaches 1 per μm to where all do, is 0.03 eV.", "Up to 10 eV, the mean ε₂, smoothed by 0.1 eV, has peaks of 1.5 at 4.1 eV, 3.0 at 5.5 eV, 1.0 at 7.6 eV and 1.0 at 9.0 eV.", "The order of its spins splits polarisations that the given structure makes alike, so the spread of the onsets is unsure, and the birefringence may owe something to that order.", "The remaining notes are on the crystal's structure and ground state.", "Without a U, the gap in r²SCAN of a compound with moments on an open d shell can be several times too narrow."]}, "run_times": {"this_property": ["HSE06 single point with band energies (20 atoms, 32 k-points, bands at 1 k-point, spin-polarised): 26 s on 16 vCPUs (Intel Xeon).", "r²SCAN single point with independent-particle optics (20 atoms, 108 k-points, 166 bands, k·p interpolation between the k-points, spin-polarised): 1.9 min on 4 vCPUs (AMD EPYC).", "r²SCAN single point with independent-particle optics (20 atoms, 108 k-points, 1 k-point for the optics, 40 empty bands, spin-polarised): 20 s on 16 vCPUs (AMD EPYC).", "Together these used 20 vCPU-minutes."]}}